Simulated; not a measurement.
{"formula": "VWIr6", "space_group": "P4/mmm", "property": "Mössbauer parameters", "of": {"nucleus": "193Ir"}, "method": {"name": "r²SCAN", "program": "dft", "known_error": "These runs use's own PAW data, which differ from the ground state's."}, "notes": ["Spin–orbit coupling is left out, which can move the gradients at and beside W and Ir. In our tests it moved some heavy elements' by next to nothing, and Bi's in Bi₂Se₃ by over half."], "caution": "Some of these results are doubtful; see the notes after them.", "values": {"sites": {"Ir1": {"isomer_shift_mm_per_s": 0.52, "quadrupole_splitting_mm_per_s": 0.38, "Vzz_1e21_V_per_m2": 2.44, "asymmetry": 0.08, "Vzz_axis": "at right angles to c (towards a neighbouring V)"}, "Ir2": {"isomer_shift_mm_per_s": 0.53, "quadrupole_splitting_mm_per_s": -0.2, "Vzz_1e21_V_per_m2": -1.27, "asymmetry": 0.04, "Vzz_axis": "at right angles to c"}}, "mean_isomer_shift_mm_per_s": 0.53}, "structure": {"cell": {"a": 5.431, "c": 3.842}, "sites": [["V", "1a", 0, 0, 0], ["W", "1c", 0.5, 0.5, 0], ["Ir", "2f", 0, 0.5, 0], ["Ir", "4k", 0.2485, 0.2485, 0.5]], "relaxed_in": "r²SCAN", "starting_structure": "a calculated one from the Alexandria database"}, "ground_state": {"method": "r²SCAN", "program": "dft", "energy_above_hull_meV_per_atom": 30, "magnetic_order": "none"}, "notes_on_the_results": {"notes": ["The parameters are for atoms at rest. Velocities are for the γ ray of 73 keV. The splitting has the sign of eQVzz, for the ground level's tabulated quadrupole moment Q of +751 mb (Stone, IAEA, INDC(NDS)-0833, 2021). A site's number counts its element's sites in the structure's order.", "At Ir2, a coarser mesh of k-points changes the quadrupole splitting by 0.01 mm/s.", "By Löwdin's projections in the DFT code, Ir1's d orbitals hold 7.89 electrons, and dxy + dx²−y² − (dxz + dyz)/2 − dz² is −0.05, with z along the axis of Vzz; Ir2's d orbitals hold 7.89 electrons, and dxy + dx²−y² − (dxz + dyz)/2 − dz² is +0.02, with z along the axis of Vzz. These counts move charge from anions to cations, so they compare only between sites with like neighbours, and to about 0.03 electron. A positive imbalance makes Vzz more positive, but uneven p orbitals, which aren't counted, often outweigh it.", "The isomer shift is against Ir metal, from the density at the nucleus by a straight line that is fitted to the measured shifts of 7 sites. So few sites make the known error itself unsure, and five of them are complex ions, which we calculated in salts of our own choice."]}, "run_times": {"this_property": ["r²SCAN single point with electric field gradients (8 atoms, 3,388 k-points): 39 s on 4 vCPUs (Intel Xeon).", "r²SCAN single point with electric field gradients on a coarser k-mesh as a check (8 atoms, 1,620 k-points): 60 s on 4 vCPUs (Intel Xeon).", "r²SCAN single point (8 atoms, 784 k-points): 15 s on 4 vCPUs (AMD EPYC).", "Together these used 7.6 vCPU-minutes."]}}